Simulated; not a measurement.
{"formula": "GaAlN2", "space_group": "P3m1", "property": "lattice thermal conductivity", "of": {"temperature_K": 300}, "method": {"name": "the phonons' Boltzmann equation with three-phonon, four-phonon and isotope scattering, and wave-like tunnelling between branches, on forces from r²SCAN", "program": "The DFT code, phono3py 4.13 and FourPhonon 1.3, with our own scripts for the force constants", "known_error": "In our test of r²SCAN near 300 K on 44 crystals that are bonded in three dimensions, it lay typically 13% above single crystals' measured values and 50% above polycrystals', and one in ten was off by a factor of 2."}, "notes": ["Ga and Al are ordered here on sites with like surroundings, over which a real sample may mix them at random. The conductivity is the ordered model's. Scattering by disorder is left out, so the disordered alloy's may be several times lower, above all where it mixes unlike masses.", "The conductivity is a mean over directions, for the perfect lattice as it is at 0 K, whether or not that survives to this temperature.", "The force constants were fitted to the forces in 150 randomly displaced supercells, with Born charges found by perturbation theory with r²SCAN.", "The strongest bonds set the cubic forces' share, which says little of a loosely held atom.", "The carriers' medians are weighted by the heat that each mode carries, and that of the free path needn't be the product of the other two. These medians follow whichever modes still carry the heat, so more scattering can raise them.", "Branches are counted from the lowest at each wavevector.", "The phonons' mesh has 3,971 wavevectors, and a listed mode's share of the heat is that of all its equivalent wavevectors together. The modes nearest Γ also stand for the longer waves that the mesh misses, so their shares, and those of the lowest frequencies, depend on the mesh.", "The grains' walls are taken to scatter every phonon.", "Wavevectors q are in the reciprocal axes of the conventional cell.", "The remaining notes are on the crystal's structure and ground state.", "The gap in r²SCAN is typically 20 to 30% too narrow, by our tests."], "structure": {"cell": {"a": 3.143, "c": 5.093}, "sites": [["Ga", "1a", 0, 0, 0], ["Al", "1b", "1/3", "2/3", 0.498], ["N", "1a", 0, 0, 0.3851], ["N", "1b", "1/3", "2/3", 0.8698]], "relaxed_in": "r²SCAN", "starting_structure": "a calculated one from the Materials Project"}, "values": {"conductivity_W_per_m_K": 190, "conductivity_by_axis_W_per_m_K": {"a": 210, "b": 210, "c": 130}, "isotopically_pure_conductivity_W_per_m_K": 200, "conductivity_in_100_nm_grains_W_per_m_K": 50, "lattice_thermal_diffusivity_mm2_per_s": 75, "isochoric_heat_capacity_MJ_per_m3_K": 2.48, "heat_carriers": {"median_free_path_nm": 530, "median_speed_km_per_s": 4.7, "median_lifetime_ps": 95, "percent_of_heat_capacity_that_carries_half_the_heat": 1.3}, "frequency_below_which_heat_is_carried_cm-1": {"50%": 108, "90%": 285}, "percent_of_heat_by_frequency_cm-1": {"0 to 50": 15, "50 to 100": 32, "100 to 150": 22, "150 to 200": 11, "200 to 250": 5, "250 to 300": 7, "300 to 350": 5, "over 350": 4}, "percent_of_heat_by_branch": {"1": 29, "2": 27, "3": 27, "4": 8, "5": 7, "6": 2, "7 to 12": 1}, "modes_that_carry_the_most_heat": [{"branch": 3, "at": "q = (1/19, 0, 0)", "equivalent_wavevectors": 6, "frequency_cm-1": 57, "speed_km_per_s": 8.7, "lifetime_ps": 660, "percent_of_heat": 7.2}, {"branch": 2, "at": "q = (1/19, 0, 0)", "equivalent_wavevectors": 6, "frequency_cm-1": 33, "speed_km_per_s": 5.0, "lifetime_ps": 1200, "percent_of_heat": 4.1}, {"branch": 1, "at": "q = (1/19, 0, 0)", "equivalent_wavevectors": 6, "frequency_cm-1": 30, "speed_km_per_s": 4.7, "lifetime_ps": 920, "percent_of_heat": 2.9}, {"branch": 3, "at": "q = (1/19, 0, 1/11)", "equivalent_wavevectors": 6, "frequency_cm-1": 74, "speed_km_per_s": 8.3, "lifetime_ps": 290, "percent_of_heat": 2.4}, {"branch": 3, "at": "q = (0, 1/19, 1/11)", "equivalent_wavevectors": 6, "frequency_cm-1": 75, "speed_km_per_s": 8.3, "lifetime_ps": 250, "percent_of_heat": 2.1}, {"branch": 1, "at": "q = (0, 1/19, 1/11)", "equivalent_wavevectors": 6, "frequency_cm-1": 43, "speed_km_per_s": 4.8, "lifetime_ps": 730, "percent_of_heat": 2.1}, {"branch": 1, "at": "q = (1/19, 0, 1/11)", "equivalent_wavevectors": 6, "frequency_cm-1": 43, "speed_km_per_s": 4.8, "lifetime_ps": 510, "percent_of_heat": 1.5}, {"branch": 3, "at": "q = (1/19, 1/19, 1/11)", "equivalent_wavevectors": 12, "frequency_cm-1": 108, "speed_km_per_s": 7.8, "lifetime_ps": 110, "percent_of_heat": 1.3}], "heat_capacity_weighted_anharmonic_linewidth_percent_of_frequency": 0.31, "cubic_forces_at_classical_thermal_displacements_percent_of_harmonic": 13, "four_phonon_percent_of_heat_carrying_phonons_scattering": 3, "tunnelling_percent_of_conductivity": 0}, "ground_state": {"method": "r²SCAN", "program": "dft", "energy_above_hull_meV_per_atom": 8, "magnetic_order": "none"}, "notes_on_the_results": {"notes": ["The conductivity would be 3% higher without four-phonon scattering, and 4% lower in the relaxation-time approximation.", "Our own correction for the longest sound waves, which phono3py's mesh samples poorly, gives 11% of the conductivity.", "A separate calculation of its harmonic spectrum, by frozen waves, found no imaginary mode at its own wavevectors."]}, "run_times": {"this_property": ["Drawing of randomly displaced supercells: 1 s on 4 vCPUs (AMD EPYC).", "r²SCAN single point, 154 runs: from 3 s (16 atoms, 2×2×2 k-mesh) to 17 s (32 atoms, 24 k-points) on 4 vCPUs (AMD EPYC), summing to 18 min.", "r²SCAN DFPT permittivity and Born charges with their ground state (4 atoms, 243 k-points, 243-point k-mesh for the density and further k-points of its own for the field's response): 9 s on 4 vCPUs (Intel Xeon 6975P-C).", "phono3py and FourPhonon, phonon Boltzmann transport with three-phonon scattering and randomly sampled four-phonon processes, after a fit of force constants to given forces (4 atoms, 3,971 three-phonon q-points): 5.6 min on 16 vCPUs (Intel Xeon).", "Together these used 2.7 vCPU-hours."]}}